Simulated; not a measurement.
{"film": "amorphous HfO₂", "guest": "Na", "method": "Plane-wave PAW DFT in our DFT code, at Γ, in fixed periodic cells with one added atom of the guest. Many starts were proposed by a learned potential, and r²SCAN found every structure here, with a cutoff of 330 eV, coarse grids and a held total spin. Energies are single points at those structures, with a free spin and the program's search for lower electronic states, in r²SCAN, r²SCAN+rVV10 and PBEsol at 570 eV, and in HSE06 and DD-PBE0 at 510 eV. (The cutoffs are smooth, and the program's warnings quote their upper ends, 10% higher.) Another method may prefer another site, spin or path than r²SCAN's. DD-PBE0 is PBE0 with 1/ε∞ of exact exchange, here 0.23. A full shell with a wide gap was tested for a magnetic state only in r²SCAN. There is no spin–orbit coupling, and no thermal or zero-point term. A cell's highest filled and lowest empty Kohn–Sham levels are given where they lie at the guest, shifted for its images, which can put them outside the gap.", "cells": "The film is modelled by 6 periodic cells, with no surface, which were chosen from 12 for a low energy and a wide gap. First the learned potential PET-MAD-S 1.6 quenched them from the melt at a median rate of about 70 K/ps, with springs to keep hot anions from pairing. r²SCAN, in an earlier build of our DFT code, then aged each by keeping whichever of over 100 local disturbances lowered it, and r²SCAN+rVV10 relaxed it to zero stress. This record uses 4 of them.", "check_against_measurements": "We found no measured energy of solution or charge level to check these against. Ten ions' bonds in silica, two silicate glasses and As₂Se₃ were a mean of 3.7% from those in X-ray absorption, and mostly too long, which missed our mark of 3%. The measured ions have compensating charges nearby, which these lack, and six are in a glass of another composition.", "known_errors": "Cells scatter by a median 0.14 eV, and in 10 trials another seed's first search moved the stablest energy by a mean of 0.15 eV (each about 6% of a typical one), and at worst by 0.65 eV. In cells four times as large, 9 energies at charge +1 moved by a mean of 0.02 eV (about 1%), 16 at +2 by 0.10 eV (2%), and 10 at higher charges by 0.25 eV (5%), and at worst by 0.53 eV. About a tenth of charged sites have a potential that is centred away from the guest, and can be further off. VASP's r²SCAN, at the same structures, differed from 21 energies of solution by a mean of 0.04 eV (1.5%). A search twice as hard found a site over 0.1 eV lower for 16 of 81 charges, and ended that much higher for 3. Real films have rarer and deeper sites, and other defects, than a few small cells do, and their density may differ.", "film_alone": {"atoms_in_a_cell": {"Hf": 36, "O": 72}, "density_g_per_cm3": 9.71, "r²SCAN_permittivity_at_Γ_as_a_median_of_three_cells": {"static": 19.0, "optical": 4.43}, "gap_at_Γ_eV": {"r²SCAN": 4.46, "r²SCAN+rVV10": 4.43, "PBEsol": 3.91, "HSE06": 5.57, "DD-PBE0": 6.14}}, "definitions": "An energy of solution is that of moving one atom from its own crystal (bcc Na, relaxed in each semilocal method on a dense mesh), or from the vacuum, to the lowest site found in a cell. Any electrons go to or from the middle of that method's gap. A real contact sets another Fermi level, and each eV higher adds the charge × 1 eV, so a negative energy needn't mean that the metal dissolves. A charge is the whole cell's, and needn't be the guest's oxidation state. Its images are corrected by Kumagai and Oba's scheme. Charges from 0 to +1 were tried. A learned potential relaxed over 100 starts in a cell, in its voids and its bonds, and at each charge r²SCAN relaxed the lowest few and some others. The guest replaces no atom, so a slow reaction with the film could end lower. A charge has values only if r²SCAN leaves no loose electron, hole or spin in the film in at least half of the cells, though the film's own bonds may take up or give a pair of electrons. A level under 0 or over the gap lies in a band. Two of the film's atoms count as bonded up to 0.33 Å over their covalent radii's sum, unless both are Si, Ge, B or P and they share two or more N, O or C neighbours. A bond is listed as broken or made only if their distance also changes by over 0.5 Å, and a metal's contacts with metals, Si or Ge aren't listed.", "stablest_charge_at_mid-gap": {"r²SCAN": "+1", "r²SCAN+rVV10": "+1", "PBEsol": "+1", "HSE06": "+1", "DD-PBE0": "+1"}, "its_mean_energy_of_solution_eV": {"from_its_crystal": {"r²SCAN": -1.56, "r²SCAN+rVV10": -1.7, "PBEsol": -1.48}, "from_the_free_atom": {"r²SCAN": -2.63, "r²SCAN+rVV10": -2.84, "PBEsol": -2.64, "HSE06": -2.61, "DD-PBE0": -2.58}}, "references'_moments_μB": {"the_free_atom": 1.0}, "methods_agree_on": {"the_sign_from_its_crystal": true, "the_sign_from_the_free_atom": true}, "by_charge": {"+1": {"mean_from_its_crystal_eV": {"r²SCAN": -1.56, "r²SCAN+rVV10": -1.7, "PBEsol": -1.48}, "mean_from_the_free_atom_eV": {"r²SCAN": -2.63, "r²SCAN+rVV10": -2.84, "PBEsol": -2.64, "HSE06": -2.61, "DD-PBE0": -2.58}, "r²SCAN_lowest_sites": {"cell 1": {"from_its_crystal_eV": -1.01, "charge_correction_in_that_eV": 0.09, "film's_bonds_changed": "none", "neighbours_Å": "O 2.22, O 2.25, O 2.36, O 2.40, O 2.42, O 2.55", "guest's_Bader_charge_e": 0.86, "cell's_moment_μB": 0, "atoms_within_3.6_Å_of_the_guest_xyz": "O 1.10 -1.84 -0.58; O -2.06 0.41 -0.81; O 1.72 1.38 0.82; O -0.89 -2.19 0.45; O -1.28 0.89 1.85; O -0.34 2.52 -0.25; Hf 1.07 -2.12 1.56; Hf -1.12 1.69 -2.01; O 0.89 1.54 -2.37; Hf 0.26 2.20 2.04; O 0.53 -0.56 2.97; O 2.94 -1.27 0.81; Hf 1.70 2.80 -0.89; Hf -3.26 0.16 0.99; Hf -2.57 -1.49 -1.82; O -1.39 -0.22 -3.29"}, "cell 2": {"from_its_crystal_eV": -1.64, "charge_correction_in_that_eV": 0.04, "film's_bonds_changed": {"broken": {"Hf–O": 26}, "made": {"Hf–O": 27}}, "neighbours_Å": "O 2.21, O 2.25, O 2.34, O 2.39, O 2.44, O 2.48, O 2.53, O 2.59", "guest's_Bader_charge_e": 0.86, "cell's_moment_μB": 0, "atoms_within_3.6_Å_of_the_guest_xyz": "O -1.58 -1.45 -0.49; O 2.07 -0.36 0.82; O 0.17 1.05 2.09; O -0.69 -1.32 1.87; O 0.85 -1.76 -1.45; O 1.38 1.24 -1.65; O -0.79 0.20 -2.40; O -2.29 1.03 0.67; Hf -2.61 0.05 -1.30; Hf 2.80 1.17 -0.29; Hf 1.01 -0.77 2.82; O 0.14 3.16 0.13; Hf -1.73 0.36 2.63; Hf 2.40 -2.15 -0.27; Hf 1.56 -0.54 -2.94; Hf -0.13 2.25 -2.58; O -1.98 2.28 -1.63; Hf -1.07 -2.57 -2.14; Hf -1.83 3.02 0.42; O 1.79 -2.60 1.73; O 2.42 2.33 1.30"}, "cell 3": {"from_its_crystal_eV": -2.04, "charge_correction_in_that_eV": 0.1, "film's_bonds_changed": "none", "neighbours_Å": "O 2.25, O 2.39, O 2.45, O 2.49", "guest's_Bader_charge_e": 0.89, "cell's_moment_μB": 0, "atoms_within_3.6_Å_of_the_guest_xyz": "O 0.75 -2.01 0.68; O 0.60 0.92 -2.12; O -1.75 -0.97 1.41; O -1.90 -0.45 -1.55; O 1.14 0.94 2.61; O 0.44 2.95 0.56; O -1.39 1.49 2.34; O 2.52 1.89 -0.34; Hf 0.93 2.71 -1.47; Hf -0.05 -1.97 2.67; Hf -3.08 -1.52 0.01; Hf -2.71 1.50 -1.57; O -1.87 -2.90 -0.92; Hf 2.22 2.30 1.62; O -1.16 2.85 -1.86"}, "cell 4": {"from_its_crystal_eV": -1.54, "charge_correction_in_that_eV": 0.09, "film's_bonds_changed": "none", "neighbours_Å": "O 2.20, O 2.40, O 2.48, O 2.56, O 2.56, O 2.57, O 2.88, Hf 3.03", "guest's_Bader_charge_e": 0.87, "cell's_moment_μB": 0, "atoms_within_3.6_Å_of_the_guest_xyz": "O 0.14 0.11 -2.20; O 0.03 0.99 2.19; O -2.03 -1.12 0.88; O -0.40 2.51 -0.28; O 2.46 -0.39 -0.62; O 0.15 -2.53 -0.42; O 0.34 -1.61 2.37; Hf 1.88 -2.25 0.75; Hf 0.56 2.74 1.46; O -2.78 0.39 -1.43; Hf -1.61 -0.24 2.73; Hf -1.66 -0.63 -2.75; O 2.65 -0.63 1.89; Hf -0.04 2.33 -2.46; O 1.94 2.09 -1.88; Hf -1.70 -3.00 0.17; Hf 2.22 0.08 -2.65; O 2.49 2.31 1.00"}}}}, "charges_with_no_value": {"0": "In r²SCAN an electron lies in the film, away from the guest, in most or all of the cells."}, "doubts": ["Some of these results are doubtful; see the notes after them."], "notes_on_the_results": {"doubts": ["At charge +1 in cell 2, the film ends 0.63 eV lower in r²SCAN once the guest is taken out again, and that gain isn't counted."]}, "run_times": ["the guest's starting places, by geometry alone, 4 runs: 11 s each on 4 vCPUs (Intel Xeon).", "relaxations with a learned potential, and not DFT, 16 runs (109 atoms): 5 to 24 s each on one shared H100.", "relaxations at each charge, in r²SCAN at the searches' cutoff, in our DFT code, 4 runs (109 atoms): 29 to 36 s each on one H100.", "single points in r²SCAN, then r²SCAN+rVV10, then PBEsol, with the search for lower states, in our DFT code, 8 runs (108 to 109 atoms): 116 to 197 s each on 8 vCPUs (AMD EPYC, AMD EPYC 9755).", "single points in HSE06, then DD-PBE0, with the search for lower states, in our DFT code, 4 runs (108 atoms): 16 to 25 s each on one H200.", "relaxations of the film with the guest taken out, in r²SCAN at the searches' cutoff, in our DFT code, 5 runs (108 atoms): 68 to 128 s each on 4 vCPUs (AMD EPYC 9755).", "single points in HSE06, then DD-PBE0, with the search for lower states, in our DFT code, 4 runs (109 atoms): 17 to 27 s each on one H100.", "relaxations at each charge, in r²SCAN at the searches' cutoff, in our DFT code: 1 s on 4 vCPUs (AMD EPYC 9755).", "single points in r²SCAN, with the search for lower states, in our DFT code, 2 runs (108 atoms): 99 to 124 s each on 8 vCPUs (AMD EPYC 9755).", "the free atom in r²SCAN, in our DFT code (1 atoms): 24 s on 8 vCPUs (AMD EPYC).", "the free atom in r²SCAN+rVV10, in our DFT code (1 atoms): 30 s on 8 vCPUs (AMD EPYC).", "the free atom in PBEsol, in our DFT code (1 atoms): 10 s on 8 vCPUs (AMD EPYC).", "the free atom in HSE06, in our DFT code (1 atoms): 23 s on 8 vCPUs (AMD EPYC).", "the free atom in DD-PBE0, in our DFT code (1 atoms): 22 s on 8 vCPUs (AMD EPYC).", "the guest's own crystal, relaxed in r²SCAN, in our DFT code (1 atoms): 10 s on 8 vCPUs (AMD EPYC).", "the guest's own crystal, relaxed in r²SCAN+rVV10, in our DFT code (1 atoms): 10 s on 8 vCPUs (AMD EPYC).", "the guest's own crystal, relaxed in PBEsol, in our DFT code (1 atoms): 8 s on 8 vCPUs (AMD EPYC)."]}